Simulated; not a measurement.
{"formula": "K3AgF7", "space_group": "Cm", "property": "refractive index and optical absorption", "method": {"name": "r²SCAN by independent particles, moved to HSE06's gap, without excitons, local fields, phonons or spin–orbit coupling", "program": "dft", "known_error": "We have no test on magnets, and in our tests on 54 other crystals with direct gaps over 1.2 eV, it missed the refractive index measured below the gap by 3% on average."}, "notes": ["The onsets share the error of HSE06's gap. We have no test on such magnets, and in our tests on 44 magnetic insulators of 3d metals HSE06 missed the measured gap by 0.7 eV on average.", "Coordinates of k are in the reciprocal axes of the conventional cell.", "The remaining notes are on the crystal's structure and ground state.", "r²SCAN can choose the wrong magnetic order, or give one to a crystal that really has none."], "caution": "Some of these results are doubtful; see the notes after them.", "values": {"refractive_index_at_long_wavelengths": 1.72, "electronic_permittivity": 2.97, "refractive_index_at_589_nm": 2.08, "refractive_index_at_589_nm_by_polarisation": {"at 50° from a": 1.84, "along b": 1.86, "at 31° from c": 2.49}, "birefringence_at_long_wavelengths": 0.115, "birefringence_at_589_nm": 0.655, "abbe_number": null, "onset_of_direct_absorption_at_1_per_μm_eV": 2.16, "onset_above_band_gap_eV": 0.13, "onset_of_direct_absorption_at_10_per_μm_eV": 2.23, "direct_absorption_at_589_nm_per_μm": 0.76, "efficiency_of_an_ideal_solar_cell_0.5_μm_thick_by_direct_absorption_percent": 13.3}, "structure": {"cell": {"a": 7.235, "b": 7.674, "c": 7.046, "beta": 108.97}, "sites": [["K", "2a", 0, 0, 0], ["K", "4b", 0.1108, 0.2631, 0.549], ["Ag", "2a", 0.4976, 0, 0.0626], ["F", "2a", 0.3763, 0, 0.3029], ["F", "2a", 0.6071, 0, 0.8208], ["F", "2a", 0.9078, 0, 0.6146], ["F", "4b", 0.1755, 0.3208, 0.2029], ["F", "4b", 0.3177, 0.1765, 0.9188]], "relaxed_in": "r²SCAN", "starting_structure": "a calculated one from the Alexandria database"}, "ground_state": {"method": "r²SCAN", "program": "dft", "energy_above_hull_meV_per_atom": 43, "magnetic_order": "ferromagnetic", "kind_of_order_is_decided_in_this_method": false}, "notes_on_the_results": {"notes": ["Every transition is moved up by 1.29 eV, which makes the least direct gap 2.09 eV, as in HSE06. The band gap in HSE06 is 2.03 eV, and without a phonon or the flip of a spin nothing is absorbed between the two.", "The transition across r²SCAN's least direct gap, at a point near k = (0.39, 0.55, 0.05), is forbidden or nearly so: its Kane energy 2|p|²/m is under 0.01 eV. No transition at that point up to 3.0 eV higher has a mean Kane energy of 1 eV.", "The polarisations' onsets lie close together: their spread, from where one reaches 1 per μm to where all do, is 0.07 eV.", "Up to 9 eV, the mean ε₂, smoothed by 0.1 eV, has peaks of 2.1 at 2.3 eV, 5.1 at 3.9 eV, 1.1 at 4.9 eV and 7.1 at 5.9 eV.", "Light of 589 nm lies above the direct gap, so the index there is the real part of a complex one, which we haven't tested and which can change fast with the wavelength. The mean index doesn't rise from 656 nm to 486, where it is 1.90 and 1.31, so it has no Abbe number.", "Sunlight (AM1.5G) offers 13.8 mA/cm² above the band gap of 2.03 eV, of which a film 500 nm thick on a mirror, with no reflection at its front, absorbs 8.4 by direct transitions. With only the radiative loss of a perfect absorber with that gap, a film's efficiency would be 13.3%. That is as uncertain as the absorption near the edge.", "The shift exceeds the gap that it corrects, so the strength of the absorption near the edge is uncertain. Where that absorption is strong, the index is uncertain too, even at long wavelengths. In a magnet one shift for all transitions is crude, and those within an ion's own shell, which colour many such crystals, are missing.", "The remaining notes are on the crystal's structure and ground state.", "The crystal's relaxation moved far from the starting structure.", "The magnetic order is undecided, since the lowest states are too close to rank with confidence.", "Without a U, the gap in r²SCAN of a compound with moments on an open d shell can be several times too narrow."]}, "run_times": {"this_property": ["HSE06 single point with band energies (11 atoms, 45 k-points, bands at 7 k-points, spin-polarised): 23 s on 16 vCPUs (AMD EPYC).", "r²SCAN single point with independent-particle optics (11 atoms, 240 k-points, 120-point k-mesh for the optics, 86 bands, k·p interpolation between the k-points, spin-polarised): 57 s on 16 vCPUs (Intel Xeon).", "r²SCAN single point with independent-particle optics (11 atoms, 240 k-points, 1 k-point for the optics, 16 empty bands, spin-polarised): 53 s on 16 vCPUs (Intel Xeon).", "Together these used 35 vCPU-minutes."]}}